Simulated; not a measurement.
{"formula": "LaOF", "space_group": "P4/nmm", "property": "a calculation that gave no result", "of": {"calculation": "band gap's change with temperature"}, "method": {"name": "the non-adiabatic theory of Allen, Heine and Cardona, with r²SCAN's electrons and harmonic phonons from displaced atoms in a supercell", "program": "VASP 6.6.1, and our DFT code for the ground state and the response to a field"}, "notes": ["The remaining notes are on the crystal's structure and ground state.", "The gap in r²SCAN is typically 20 to 30% too narrow, by our tests."], "structure": {"origin_choice": 2, "cell": {"a": 4.076, "c": 5.827}, "sites": [["La", "2c", 0.25, 0.25, 0.2156], ["O", "2a", 0.75, 0.25, 0], ["F", "2b", 0.75, 0.25, 0.5]], "relaxed_in": "r²SCAN", "starting_structure": "a calculated one from the Materials Project"}, "ground_state": {"method": "r²SCAN", "program": "our DFT code", "energy_above_hull_meV_per_atom": 0, "magnetic_order": "none"}, "notes_on_the_results": {"notes": ["In VASP's runs for the vibrations, its electrons didn't reach self-consistency within our tolerance and number of steps."]}, "run_times": {"this_calculation": ["Our DFT code, r²SCAN single point (6 atoms, 96 k-points): 8 s on 4 vCPUs (Intel Xeon).", "Our DFT code, r²SCAN DFPT permittivity and Born charges with their ground state (6 atoms, 96 k-points, further k-points of its own for the field's response): 10 s on 4 vCPUs (Intel Xeon).", "The learned potential PET-MAD, relaxation, and quasi-harmonic phonons in supercells (6-atom unit cell): 1.8 min on 4 vCPUs (AMD EPYC).", "Our DFT code, r²SCAN single point, 7 runs (6 atoms, 392 k-points): 5 to 7 s each on 4 vCPUs (AMD EPYC), summing to 43 s.", "Our DFT code, r²SCAN single point with band energies, 7 runs (6 atoms, 96 k-points, bands at 68 k-points): 5 to 7 s each on 4 vCPUs (AMD EPYC), summing to 42 s.", "The learned potential PET-OMat, relaxation, and quasi-harmonic phonons in supercells (6-atom unit cell): 95 s on 4 vCPUs (AMD EPYC)."]}}